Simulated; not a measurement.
{"formula": "AcBiOS2", "space_group": "P4/nmm", "property": "refractive index and optical absorption", "method": {"name": "r²SCAN with spin–orbit coupling, by independent particles, with the shift that would give HSE06's gap without the coupling, and without excitons, local fields or phonons", "program": "dft", "known_error": "In our tests it missed 15 measured gaps of compounds of Tl, Pb or Bi by 0.4 eV on average, mostly too low, and eight refractive indices were 4% too high."}, "notes": ["Each transition is smeared by 0.1 eV, which limits how well an onset is placed.", "Local fields would lower the index and the absorption most for light polarised perpendicular to its layers. In our tests on four layered semiconductors, that index less the one within the layers was 0.2 to 0.6 too high, so a large birefringence may be half the real one, and a small one many times too small or of the wrong sign.", "The remaining notes are on the crystal's structure and ground state.", "The ground state's two gaps alone don't show whether spin–orbit coupling has inverted the bands.", "Without spin–orbit coupling, the gap in r²SCAN of a compound of Pb, Bi or Po can be far wider than the real one, as it is in PbTe and Bi₂Te₃.", "With spin–orbit coupling a gap in r²SCAN is usually too narrow, unless the bands are inverted, so it needn't be nearer the real one than the gap without."], "structure": {"origin_choice": 2, "cell": {"a": 4.12, "c": 14.256}, "sites": [["Bi", "2c", 0.25, 0.25, 0.3721], ["Ac", "2c", 0.25, 0.25, 0.9064], ["O", "2a", 0.75, 0.25, 0], ["S", "2c", 0.25, 0.25, 0.1978], ["S", "2c", 0.25, 0.25, 0.6097]], "relaxed_in": "r²SCAN", "starting_structure": "a calculated one from the Alexandria database"}, "values": {"refractive_index_at_long_wavelengths": 3.62, "electronic_permittivity": 13.1, "refractive_index_at_589_nm": 3.73, "refractive_index_at_589_nm_by_polarisation": {"across c": 4.11, "along c": 3.05}, "birefringence_at_long_wavelengths": 1.213, "birefringence_at_589_nm": 1.058, "abbe_number": null, "onset_of_direct_absorption_at_1_per_μm_eV": 0.79, "onset_above_band_gap_eV": 0.0, "onset_of_direct_absorption_at_10_per_μm_eV": 1.43, "direct_absorption_at_589_nm_per_μm": 46, "efficiency_of_an_ideal_solar_cell_0.5_μm_thick_by_direct_absorption_percent": 25.7}, "ground_state": {"method": "r²SCAN", "program": "dft", "energy_above_hull_meV_per_atom": 0, "magnetic_order": "none"}, "notes_on_the_results": {"notes": ["Every transition is moved up by 0.22 eV, which without the coupling would make the least direct gap 1.33 eV, as in HSE06. The coupling narrows r²SCAN's least direct gap by 0.53 eV, to 0.58 eV, which the shift makes 0.79 eV. It narrows r²SCAN's band gap by 0.54 eV, and the same change turns the 1.33 eV in HSE06 into 0.79 eV.", "Some polarisation reaches 1 per μm at 0.79 eV, and at 1.43 eV all of them do, a spread of 0.63 eV. By axis, it is first reached at 0.79 eV across c and 1.43 eV along c.", "Up to 8 eV, the mean ε₂, smoothed by 0.1 eV, has peaks of 5.6 at 1.0 eV, 15 at 2.4 eV and 6.4 at 4.7 eV.", "Light of 589 nm lies above the direct gap, so the index there is the real part of a complex one, which we haven't tested and which can change fast with the wavelength. The mean index doesn't rise from 656 nm to 486, where it is 4.09 and 2.50, so it has no Abbe number.", "Sunlight (AM1.5G) offers 55.0 mA/cm² above the band gap of 0.79 eV, of which a film 500 nm thick on a mirror, with no reflection at its front, absorbs 54.9. With only the radiative loss of a perfect absorber with that gap, a film's efficiency would be 25.7%.", "Without the coupling, by the same functional and shift, absorption would reach 1 per μm at 1.33 eV, which is at its band gap of 1.33 eV; the spread between polarisations would be 0.50 eV; at 589 nm the absorption would be 32 per μm and the index 4.06; a film's efficiency would be 33.2%."]}, "run_times": {"this_property": ["r²SCAN single point, 2 runs (10 atoms): 11 s (36 k-points) and 20 s (243 k-points) on 4 vCPUs (Intel Xeon).", "HSE06 single point with band energies (10 atoms, 98 k-points, bands at 3 k-points): 27 s on 32 vCPUs (AMD EPYC).", "r²SCAN+SOC single point with band energies (10 atoms, 36 k-points, with a search for the band edges over many further k-points): 2.2 min on 16 vCPUs (AMD EPYC).", "r²SCAN+SOC ground state and band symmetries (10 atoms, 72 k-points): 27 s on 16 vCPUs (AMD EPYC).", "r²SCAN+SOC single point with independent-particle optics (10 atoms, 200 k-points, 5,400-point k-mesh for the optics, 138 empty bands): 33 min on 32 vCPUs (Intel Xeon).", "r²SCAN single point with independent-particle optics (10 atoms, 200 k-points, 5,400-point k-mesh for the optics, 69 empty bands): 97 s on 16 vCPUs (AMD EPYC).", "r²SCAN single point with independent-particle optics (10 atoms, 64 k-points, 69 empty bands, k·p interpolation between the k-points): 3.4 min on 4 vCPUs (Intel Xeon).", "Together these used 19 vCPU-hours."]}}